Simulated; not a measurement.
{"series": "The resistance of the Σ77 (645)[11-2] symmetric tilt boundary in cubic conductors", "what_changes": "the conductor, and with it any crystal structure and the boundary's lowest form, such as which element lies on its plane", "about": "These values are gathered from the members' own records, and the series may have further members that aren't given here. A pair of members is compared in the methods that have both. The methods disagree on it if two put it in opposite orders, each by more than any stated margin, and it's otherwise too close to tell if one is within that margin. Signs are counted likewise. A percentage is null where the mean size is within the margin. Agreement between methods doesn't show that they're right.", "quantities": [{"quantity": "the specific resistance at 300 K, in fΩ m²", "methods_and_checks": [{"for": ["Cu (fcc)", "Al (fcc)", "Mo (bcc)", "Rh (fcc)"], "about": "Landauer transmission from plane-wave DFT, in r²SCAN, PBEsol and LAK (the meta-GGA of Lebeda, Aschebrock and Kümmel), across one flat, ordered boundary that r²SCAN relaxed from potentials' proposals. The resistance leaves out the perfect crystals' ballistic one. This method missed its lab check. As a share of what measured polycrystals show for each boundary crossed, which is itself uncertain by up to twofold, the median resistance of clean coincidence boundaries was about 90% in Al, 20% in Cu and 20% in Ni. Against less certain measurements it was about 50% in Au and 80% in Mo. Aluminium's coherent twin resisted 9 times as much as in its one measurement, in each of two programs. Earlier studies by this method missed too, as real boundaries in bulk metals resisted more than the calculated ones."}, {"for": ["CoAl (CsCl type)"], "about": "The resistance leaves out the perfect crystals' ballistic one. We found no usable measurement of the resistance of a boundary or fault in such a compound. On elemental metals' clean boundaries this method missed its lab check, as in earlier studies, since real polycrystals resisted up to several times as much."}, {"for": ["Ir (fcc)", "W (bcc)"], "about": "Landauer transmission from plane-wave DFT, in r²SCAN, PBEsol, LAK (the meta-GGA of Lebeda, Aschebrock and Kümmel) and PBEsol+SOC (with spin–orbit coupling), across one flat, ordered boundary that r²SCAN relaxed from potentials' proposals. The resistance leaves out the perfect crystals' ballistic one. This method missed its lab check. As a share of what measured polycrystals show for each boundary crossed, which is itself uncertain by up to twofold, the median resistance of clean coincidence boundaries was about 90% in Al, 20% in Cu and 20% in Ni. Against less certain measurements it was about 50% in Au and 80% in Mo. Aluminium's coherent twin resisted 9 times as much as in its one measurement, in each of two programs. Earlier studies by this method missed too, as real boundaries in bulk metals resisted more than the calculated ones."}, {"for": ["IrAl (CsCl type)"], "about": "Landauer transmission from plane-wave DFT, in r²SCAN, PBEsol, LAK (the meta-GGA of Lebeda, Aschebrock and Kümmel) and PBEsol+SOC (with spin–orbit coupling), across one flat, ordered boundary that r²SCAN relaxed from potentials' proposals. The resistance leaves out the perfect crystals' ballistic one. We found no usable measurement of the resistance of a boundary or fault in such a compound. On elemental metals' clean boundaries this method missed its lab check, as in earlier studies, since real polycrystals resisted up to several times as much."}, {"for": ["NiAl (CsCl type)", "RhAl (CsCl type)", "RuAl (CsCl type)"], "about": "Landauer transmission from plane-wave DFT, in r²SCAN, PBEsol and LAK (the meta-GGA of Lebeda, Aschebrock and Kümmel), across one flat, ordered boundary that r²SCAN relaxed from potentials' proposals. The resistance leaves out the perfect crystals' ballistic one. We found no usable measurement of the resistance of a boundary or fault in such a compound. On elemental metals' clean boundaries this method missed its lab check, as in earlier studies, since real polycrystals resisted up to several times as much."}], "members": [{"member": "Cu (fcc)", "r²SCAN": 0.197, "PBEsol": 0.196, "LAK": 0.202}, {"member": "Al (fcc)", "r²SCAN": 0.349, "PBEsol": 0.299, "LAK": 0.362}, {"member": "CoAl (CsCl type)"}, {"member": "Ir (fcc)", "r²SCAN": 0.49, "PBEsol": 0.476, "LAK": 0.515, "PBEsol+SOC": 0.523}, {"member": "IrAl (CsCl type)", "note": "In r²SCAN, PBEsol, LAK and PBEsol+SOC: a crystal's potential in the slab strays from its bulk's by over 0.15 eV somewhere, so the slab may be too short. In the transmission's longer slab r²SCAN leaves a force of 0.18 eV/Å on a relaxed atom.", "r²SCAN": 6.4, "PBEsol": 5.72, "LAK": 8.23, "PBEsol+SOC": 6.9}, {"member": "Mo (bcc)", "note": "In the transmission's longer slab r²SCAN leaves a force of 0.14 eV/Å on a relaxed atom.", "r²SCAN": 0.791, "PBEsol": 0.76, "LAK": 0.83}, {"member": "NiAl (CsCl type)", "note": "Few or none of the search's random starts led straight to this form, so a lower one may well exist.", "r²SCAN": 0.648, "PBEsol": 0.626, "LAK": 0.683}, {"member": "Rh (fcc)", "r²SCAN": 0.321, "PBEsol": 0.327, "LAK": 0.315}, {"member": "RhAl (CsCl type)", "note": "In the transmission's longer slab r²SCAN leaves a force of 0.11 eV/Å on a relaxed atom.", "r²SCAN": 3.04, "PBEsol": 2.92, "LAK": 3.27}, {"member": "RuAl (CsCl type)", "r²SCAN": 1.22, "PBEsol": 1.15, "LAK": 1.31}, {"member": "W (bcc)", "note": "In the transmission's longer slab r²SCAN leaves a force of 0.13 eV/Å on a relaxed atom.", "r²SCAN": 1.37, "PBEsol": 1.23, "LAK": 1.63, "PBEsol+SOC": 1.46}]}]}